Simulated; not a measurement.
{"formula": "C16H12CdN2O8", "space_group": "P2/c", "property": "Bader charges", "method": {"name": "r²SCAN+rVV10, with Bader's analysis of the density", "program": "our DFT code", "known_error": "In our tests on over 100 crystals, our DFT code's and VASP's mean charges of an element differed by 0.01 e in the median, and by about 0.3 e at most, in perchlorates, where our DFT code's match a calculation with all the electrons."}, "notes": ["Sites are numbered by element in the order of the structure's list, and are given only where an element's atoms differ by 0.05 e or more.", "A Bader charge is not an oxidation state: in a salt it's usually smaller, and in an alloy it also counts how the atoms share the space.", "Our own script averages the atoms' charges, and gives any maximum of the density on a bond between two like atoms of a non-metal or metalloid to those atoms.", "The remaining notes are on the crystal's structure and ground state.", "The gap in r²SCAN+rVV10 is typically 20 to 30% too narrow, by our tests."], "caution": "The crystal's structure or ground state is in some doubt; see the notes after the results.", "values": {"mean_charges_e": {"N": -1.33, "H": 0.15, "Cd": 1.37, "C": 0.6, "O": -1.26}, "charges_of_unlike_sites_e": {"H1": 0.17, "H2": 0.11, "H3": 0.15, "H4": 0.14, "H5": 0.14, "H6": 0.2, "C1": 1.76, "C2": 0.28, "C3": 0.46, "C4": 1.79, "C5": 0.03, "C6": 0.03, "C7": -0.02, "C8": 0.44}, "mean_basin_volumes_Å3": {"N": 10.2, "H": 5.4, "Cd": 16.4, "C": 8.5, "O": 17.5}}, "structure": {"cell": {"a": 8.092, "b": 7.826, "c": 13.348, "beta": 104.84}, "sites": [["N", "4g", 0.3601, 0.1689, 0.0845], ["H", "4g", 0.1408, 0.312, 0.0322], ["H", "4g", 0.1862, 0.0343, 0.97], ["H", "4g", 0.2419, 0.2992, 0.3078], ["H", "4g", 0.2973, 0.4092, 0.5802], ["H", "4g", 0.3609, 0.0878, 0.5446], ["H", "4g", 0.4172, 0.0325, 0.3558], ["Cd", "2e", 0, 0.8015, 0.25], ["C", "4g", 0.1596, 0.0549, 0.617], ["C", "4g", 0.2674, 0.0111, 0.0474], ["C", "4g", 0.2766, 0.3195, 0.0686], ["C", "4g", 0.3521, 0.3726, 0.8448], ["C", "4g", 0.3653, 0.4702, 0.0942], ["C", "4g", 0.3776, 0.3073, 0.3434], ["C", "4g", 0.4582, 0.4651, 0.3644], ["C", "4g", 0.4714, 0.1598, 0.3691], ["O", "4g", 0.075, 0.1882, 0.5855], ["O", "4g", 0.1619, 0.0204, 0.2002], ["O", "4g", 0.1956, 0.3975, 0.8016], ["O", "4g", 0.4239, 0.2348, 0.8746]], "relaxed_in": "r²SCAN+rVV10", "starting_structure": "a measured one from the Crystallography Open Database"}, "ground_state": {"method": "r²SCAN+rVV10", "program": "our DFT code", "energy_above_hull_meV_per_atom": 219, "magnetic_order": "none"}, "notes_on_the_results": {"notes": ["The basins leave out 8% of the cell, where the density is under 0.001 electrons per bohr³.", "The remaining notes are on the crystal's structure and ground state.", "Its cell's c ends 7% shorter than in the measured structure from which it began. The calculation leaves out thermal and zero-point expansion."]}, "run_times": {"this_property": ["Our DFT code, r²SCAN+rVV10 single point with Bader charges (78 atoms, 48 k-points): 35 s on 16 vCPUs (AMD EPYC)."]}}